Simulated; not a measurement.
{"formula": "ZrCo", "space_group": "Pm-3m", "property": "relaxed structure and ground state", "method": {"name": "PBE0", "program": "dft", "in_general": "The crystal is relaxed with density functional theory in a plane-wave PAW code, using PBE0, a hybrid functional with a quarter of exact exchange, with spin. DFT starts from a learned potential's guess (PET-MAD or PET-OMat) where that lies near the starting structure, and from the starting structure too where the guess goes far. A few collinear magnetic orders are tried wherever a moment survives, and the relaxation keeps the starting symmetry unless such an order lowers it. All this is at 0 K, for perfectly ordered crystals, without zero-point energy, spin–orbit coupling, a Hubbard U or long-range dispersion forces. Here r²SCAN relaxes each crystal first and searches its magnetic orders. PBE0 then relaxes it again on a coarser k-mesh, and its energy is corrected to the usual mesh by the change that r²SCAN shows between the two. In HSE06, where we tested it, that leaves an error of about 2 meV per atom in an insulator, and up to 20 in a metal. Where both functionals give a crystal no moments and a gap of over 0.15 eV, and r²SCAN shows that the coarser mesh displaces its structure, that is corrected in the same way.", "caveats": ["In a magnetic alloy or element, PBE0 has several states of the d orbitals, and one of lower symmetry may lie below this one. In our tests in HSE06 one did in four of eight such metals, by 0.04 to 0.21 eV per atom. Opposed spins can themselves lower the symmetry and reach such a state, so the difference between the two orders may be off by as much.", "The hcp Co that was compared keeps the crystal's symmetry. In our tests in HSE06, a state of its d orbitals with lower symmetry lay up to 0.11 eV per atom below that, though still above fcc Co."]}, "notes": ["In a magnetic alloy or element, PBE0 has several states of the d orbitals, and one of lower symmetry may lie below this one. In our tests in HSE06 one did in four of eight such metals, by 0.04 to 0.21 eV per atom. Opposed spins can themselves lower the symmetry and reach such a state, so the difference between the two orders may be off by as much.", "PBE0 began from r²SCAN's result, and ran on a coarser k-mesh. Its energy is corrected to the usual mesh by the change that r²SCAN shows between the two, which in a metal leaves it uncertain by 5 to 20 meV per atom.", "The hcp Co that was compared keeps the crystal's symmetry. In our tests in HSE06, a state of its d orbitals with lower symmetry lay up to 0.11 eV per atom below that, though still above fcc Co."], "values": {"volume_Å3_per_atom": 17.06, "density_g_per_cm3": 7.31, "formation_energy_eV_per_atom": -0.461, "band_gap_eV": 0.0, "magnetic_order": "ferromagnetic", "net_spin_moment_μB_per_formula_unit": 0.98, "largest_atomic_spin_moment_μB": 1.81}, "structure": {"cell": {"a": 3.243}, "sites": [["Zr", "1a", 0, 0, 0], ["Co", "1b", 0.5, 0.5, 0.5]], "relaxed_in": "PBE0", "starting_structure": "a measured one from the Crystallography Open Database", "before_relaxation": {"space_group": "Pm-3m", "cell": {"a": 3.194}, "sites": [["Zr", "1a", 0, 0, 0], ["Co", "1b", 0.5, 0.5, 0.5]]}}, "measured": ["Measured at an unlisted temperature: a = 3.194 Å (Vestnik Moskovskogo Universiteta, Khimiya 23, 35, 1968; COD 1524036). The relaxed volume is 4.7% larger."], "notes_on_the_results": {"notes": ["Relaxed ZrCo: space group Pm-3m, 2 atoms in the primitive cell, 17.06 Å³ per atom, 7.31 g/cm³", "Neighbours: Zr has 8 Co at 2.81 Å and 6 Zr at 3.24 Å. Co has 8 Zr at 2.81 Å and 6 Co at 3.24 Å.", "Formation energy: −0.461 eV per atom, from hcp Zr (space group P6_3/mmc) and ferromagnetic fcc Co (space group Fm-3m; PBE0 puts this form 130 meV per atom lower than hcp Co).", "Magnetism: ferromagnetic, with a net moment of 0.98 μB per formula unit (μ₀M = 0.334 T). The moments within atomic spheres, whose radii are about 0.4 of each atom's shortest bond and so grow with it, are Zr −0.38, Co 1.81 μB. The opposed moments on Zr are too small to count in the order's name, and over 0.5 μB they would make it ferrimagnetic. r²SCAN searched the magnetic orders from six collinear starts, and its best with opposed spins was then relaxed in PBE0 too. In PBE0 that lies 41 meV per Co above parallel spins, give or take 40 on these k-meshes. In r²SCAN itself, the best order with opposed spins lies 16.9 meV per Co above parallel spins.", "r²SCAN had relaxed the crystal to 16.53 Å³ per atom.", "Band gap (PBE0): none, so it is a metal."]}, "run_times": {"this_calculation": ["The learned potential PET-OMat, first guess at the structure, which DFT may not use (2 atoms): 5 s on 4 vCPUs (AMD EPYC).", "r²SCAN single point, 12 runs: from 2 s (2 atoms, 1,458 k-points, light settings) to 31 s (8 atoms, 676 k-points, spin-polarised) on 4 vCPUs (AMD EPYC), summing to 2.2 min.", "r²SCAN single point (8 atoms, 1,728 k-points, spin-polarised): 26 s on 16 vCPUs (Intel Xeon).", "r²SCAN relaxation, 2 runs (2 atoms, spin-polarised): 23 s (2,916 k-points, 5 steps) and 34 s (6,912 k-points, 4 steps) on 4 vCPUs (AMD EPYC).", "r²SCAN relaxation, 2 runs (spin-polarised): 45 s (8 atoms, 256 k-points, 7 steps) and 84 s (4 atoms, 3,150 k-points, 5 steps) on 16 vCPUs.", "PBE0 single point, 4 runs (2 atoms, 12×12×12 k-mesh, spin-polarised): 75 s to 2.5 min each on 16 vCPUs (AMD EPYC), summing to 7.7 min.", "PBE0 single point, 2 runs (8 atoms, 432 k-points, spin-polarised): 6.5 to 10 min each on 32 vCPUs (Intel Xeon).", "PBE0 relaxation (2 atoms, 12×12×12 k-mesh, spin-polarised, 5 steps): 4.8 min on 16 vCPUs (AMD EPYC).", "PBE0 relaxation (8 atoms, 432 k-points, spin-polarised, 6 steps): 20 min on 32 vCPUs (Intel Xeon).", "Together these used 24 vCPU-hours."]}}